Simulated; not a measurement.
{"formula": "C12H10CdN2O4", "space_group": "I4_122", "property": "infrared spectrum", "method": {"name": "r²SCAN+rVV10, from the harmonic vibrations at Γ and the Born charges, with the response to a field in r²SCAN", "program": "dft", "known_error": "In our tests of r²SCAN on 200 measured infrared and Raman lines of 41 crystals, half of the frequencies were within 1.6% and nine in ten within 7%, soft ones worst, but no intensity was compared with a measurement."}, "notes": ["By symmetry, the optical modes are 19A1 + 22B1 + 21B2, seen in Raman spectra alone; 23A2, seen in infrared spectra alone; and 43E, seen in both Raman and infrared spectra.", "Only a few kinds of bond are examined in naming a mode's motion, so it may also stretch others.", "The lines are at their harmonic, transverse frequencies. Stability away from Γ wasn't calculated. Intensities are areas, averaged over directions and for a mole of the formula as it's written. A relative one has the largest as 100, and is null where symmetry forbids the line. Brackets give the direction of the field that is absorbed. Only the main shares of the kinetic energy are given.", "Harmonic stretches of bonds to H lie several per cent above the real ones.", "The remaining notes are on the crystal's structure and ground state.", "The gap in r²SCAN+rVV10 is typically 20 to 30% too narrow, by our tests."], "caution": "Some of these results are doubtful; see the notes after them.", "structure": {"cell": {"a": 8.242, "c": 17.449}, "sites": [["N", "8d", 0.199, 0.199, 0], ["H", "8f", 0.0429, 0.25, 0.125], ["H", "16g", 0.0438, 0.133, 0.2964], ["H", "16g", 0.0927, 0.7521, 0.7049], ["Cd", "4a", 0, 0, 0], ["C", "8d", 0.437, 0.437, 0], ["C", "8f", 0.9086, 0.25, 0.125], ["C", "16g", 0.0277, 0.2203, 0.5246], ["C", "16g", 0.1511, 0.166, 0.725], ["O", "16g", 0.1415, 0.6612, 0.3367]], "relaxed_in": "r²SCAN+rVV10", "starting_structure": "a measured one from the Crystallography Open Database"}, "values": {"infrared_active_lines": 66, "strongest_line_cm-1": 1604, "its_intensity_km_per_mol": 1575, "total_intensity_km_per_mol": 6637, "highest_polar_longitudinal_frequency_cm-1": 3178, "lines": [{"frequency_cm-1": 36, "symmetry": "E (⊥ c)", "relative_intensity": 0, "raman_active": true, "kinetic_energy": "C 63%, H 16%"}, {"frequency_cm-1": 39, "symmetry": "E (⊥ c)", "relative_intensity": 0, "raman_active": true, "kinetic_energy": "C 66%", "motion": "turns C₁₀H₈N₂ groups"}, {"frequency_cm-1": 51, "symmetry": "A2 (∥ c)", "relative_intensity": 0, "raman_active": false, "kinetic_energy": "C 49%, Cd 26%, O 16%"}, {"frequency_cm-1": 70, "symmetry": "E (⊥ c)", "relative_intensity": 0, "raman_active": true, "kinetic_energy": "O 71%, C 22%", "motion": "shifts HCO₂ groups"}, {"frequency_cm-1": 72, "symmetry": "B2", "relative_intensity": null, "raman_active": true, "kinetic_energy": "C 72%, H 21%", "motion": "bends C₁₀H₈N₂ groups"}, {"frequency_cm-1": 72, "symmetry": "B1", "relative_intensity": null, "raman_active": true, "kinetic_energy": "Cd 50%, O 39%"}, {"frequency_cm-1": 76, "symmetry": "A2 (∥ c)", "relative_intensity": 1, "raman_active": false, "kinetic_energy": "O 61%, C 26%", "motion": "shifts HCO₂ groups"}, {"frequency_cm-1": 79, "symmetry": "E (⊥ c)", "relative_intensity": 0, "raman_active": true, "kinetic_energy": "C 42%, O 22%, N 18%"}, {"frequency_cm-1": 86, "symmetry": "B1", "relative_intensity": null, "raman_active": true, "kinetic_energy": "C 86%", "motion": "shifts C₁₀H₈N₂ groups"}, {"frequency_cm-1": 93, "symmetry": "E (⊥ c)", "relative_intensity": 2, "raman_active": true, "kinetic_energy": "C 42%, Cd 38%"}, {"frequency_cm-1": 101, "symmetry": "B2", "relative_intensity": null, "raman_active": true, "kinetic_energy": "O 60%, C 35%", "motion": "shifts HCO₂ groups"}, {"frequency_cm-1": 104, "symmetry": "A2 (∥ c)", "relative_intensity": 1, "raman_active": false, "kinetic_energy": "C 41%, O 23%, H 19%"}, {"frequency_cm-1": 111, "symmetry": "B1", "relative_intensity": null, "raman_active": true, "kinetic_energy": "O 61%, C 25%"}, {"frequency_cm-1": 122, "symmetry": "A1", "relative_intensity": null, "raman_active": true, "kinetic_energy": "C 77%, H 19%", "motion": "bends C₁₀H₈N₂ groups"}, {"frequency_cm-1": 132, "symmetry": "E (⊥ c)", "relative_intensity": 3, "raman_active": true, "kinetic_energy": "O 60%, C 25%"}, {"frequency_cm-1": 144, "symmetry": "B1", "relative_intensity": null, "raman_active": true, "kinetic_energy": "C 56%, N 27%", "motion": "turns C₁₀H₈N₂ groups"}, {"frequency_cm-1": 148, "symmetry": "E (⊥ c)", "relative_intensity": 2, "raman_active": true, "kinetic_energy": "O 50%, C 26%", "motion": "turns HCO₂ groups"}, {"frequency_cm-1": 149, "symmetry": "A2 (∥ c)", "relative_intensity": 0, "raman_active": false, "kinetic_energy": "C 55%, N 28%", "motion": "turns C₁₀H₈N₂ groups"}, {"frequency_cm-1": 159, "symmetry": "E (⊥ c)", "relative_intensity": 2, "raman_active": true, "kinetic_energy": "O 55%, C 23%, Cd 18%", "motion": "shifts HCO₂ groups"}, {"frequency_cm-1": 162, "symmetry": "A1", "relative_intensity": null, "raman_active": true, "kinetic_energy": "O 73%, C 24%", "motion": "shifts HCO₂ groups"}, {"frequency_cm-1": 165, "symmetry": "A2 (∥ c)", "relative_intensity": 5, "raman_active": false, "kinetic_energy": "C 36%, O 24%, N 19%"}, {"frequency_cm-1": 169, "symmetry": "B2", "relative_intensity": null, "raman_active": true, "kinetic_energy": "O 66%, C 17%, H 16%", "motion": "turns HCO₂ groups"}, {"frequency_cm-1": 170, "symmetry": "B1", "relative_intensity": null, "raman_active": true, "kinetic_energy": "Cd 31%, C 25%, O 21%"}, {"frequency_cm-1": 175, "symmetry": "A1", "relative_intensity": null, "raman_active": true, "kinetic_energy": "O 91%", "motion": "turns HCO₂ groups"}, {"frequency_cm-1": 189, "symmetry": "E (⊥ c)", "relative_intensity": 0, "raman_active": true, "kinetic_energy": "C 44%, Cd 38%"}, {"frequency_cm-1": 191, "symmetry": "E (⊥ c)", "relative_intensity": 4, "raman_active": true, "kinetic_energy": "C 48%, N 21%, Cd 17%", "motion": "bends C₁₀H₈N₂ groups"}, {"frequency_cm-1": 192, "symmetry": "B1", "relative_intensity": null, "raman_active": true, "kinetic_energy": "O 42%, C 32%", "motion": "shifts HCO₂ groups"}, {"frequency_cm-1": 232, "symmetry": "B2", "relative_intensity": null, "raman_active": true, "kinetic_energy": "C 46%, O 33%, H 21%", "motion": "shifts HCO₂ groups"}, {"frequency_cm-1": 239, "symmetry": "E (⊥ c)", "relative_intensity": 9, "raman_active": true, "kinetic_energy": "O 40%, C 39%", "motion": "shifts HCO₂ groups"}, {"frequency_cm-1": 244, "symmetry": "A2 (∥ c)", "relative_intensity": 0, "raman_active": false, "kinetic_energy": "C 37%, O 34%, H 16%"}, {"frequency_cm-1": 261, "symmetry": "E (⊥ c)", "relative_intensity": 1, "raman_active": true, "kinetic_energy": "O 75%", "motion": "turns HCO₂ groups"}, {"frequency_cm-1": 273, "symmetry": "A2 (∥ c)", "relative_intensity": 8, "raman_active": false, "kinetic_energy": "O 80%", "motion": "turns HCO₂ groups"}, {"frequency_cm-1": 288, "symmetry": "B2", "relative_intensity": null, "raman_active": true, "kinetic_energy": "O 84%", "motion": "turns HCO₂ groups"}, {"frequency_cm-1": 288, "symmetry": "E (⊥ c)", "relative_intensity": 0, "raman_active": true, "kinetic_energy": "C 60%, N 28%", "motion": "bends C₁₀H₈N₂ groups"}, {"frequency_cm-1": 359, "symmetry": "A1", "relative_intensity": null, "raman_active": true, "kinetic_energy": "C 66%, N 27%", "motion": "bends C₁₀H₈N₂ groups"}, {"frequency_cm-1": 363, "symmetry": "B2", "relative_intensity": null, "raman_active": true, "kinetic_energy": "C 62%, N 25%", "motion": "bends C₁₀H₈N₂ groups"}, {"frequency_cm-1": 385, "symmetry": "A2 (∥ c)", "relative_intensity": 0, "raman_active": false, "kinetic_energy": "C 68%, N 19%", "motion": "bends C₁₀H₈N₂ groups"}, {"frequency_cm-1": 386, "symmetry": "B1", "relative_intensity": null, "raman_active": true, "kinetic_energy": "C 68%, N 19%", "motion": "bends C₁₀H₈N₂ groups"}, {"frequency_cm-1": 390, "symmetry": "E (⊥ c)", "relative_intensity": 0, "raman_active": true, "kinetic_energy": "C 69%, H 31%", "motion": "bends C₁₀H₈N₂ groups"}, {"frequency_cm-1": 394, "symmetry": "B2", "relative_intensity": null, "raman_active": true, "kinetic_energy": "C 69%, H 31%", "motion": "bends C₁₀H₈N₂ groups"}, {"frequency_cm-1": 398, "symmetry": "A1", "relative_intensity": null, "raman_active": true, "kinetic_energy": "C 70%, H 30%", "motion": "bends C₁₀H₈N₂ groups"}, {"frequency_cm-1": 529, "symmetry": "A2 (∥ c)", "relative_intensity": 4, "raman_active": false, "kinetic_energy": "C 68%, H 18%", "motion": "bends C₁₀H₈N₂ groups"}, {"frequency_cm-1": 533, "symmetry": "B1", "relative_intensity": null, "raman_active": true, "kinetic_energy": "C 67%, H 17%, N 16%", "motion": "bends C₁₀H₈N₂ groups"}, {"frequency_cm-1": 578, "symmetry": "E (⊥ c)", "relative_intensity": 1, "raman_active": true, "kinetic_energy": "C 52%, H 28%, N 20%", "motion": "bends C₁₀H₈N₂ groups"}, {"frequency_cm-1": 644, "symmetry": "E (⊥ c)", "relative_intensity": 6, "raman_active": true, "kinetic_energy": "C 67%, N 28%", "motion": "bends C₁₀H₈N₂ groups"}, {"frequency_cm-1": 667, "symmetry": "B1", "relative_intensity": null, "raman_active": true, "kinetic_energy": "C 90%", "motion": "bends C₁₀H₈N₂ groups"}, {"frequency_cm-1": 667, "symmetry": "A2 (∥ c)", "relative_intensity": 0, "raman_active": false, "kinetic_energy": "C 90%", "motion": "bends C₁₀H₈N₂ groups"}, {"frequency_cm-1": 683, "symmetry": "E (⊥ c)", "relative_intensity": 0, "raman_active": true, "kinetic_energy": "C 89%", "motion": "bends C₁₀H₈N₂ groups"}, {"frequency_cm-1": 757, "symmetry": "A2 (∥ c)", "relative_intensity": 0, "raman_active": false, "kinetic_energy": "C 66%, N 19%, H 15%", "motion": "bends C₁₀H₈N₂ groups"}, {"frequency_cm-1": 759, "symmetry": "B1", "relative_intensity": null, "raman_active": true, "kinetic_energy": "C 66%, N 18%", "motion": "bends C₁₀H₈N₂ groups"}, {"frequency_cm-1": 775, "symmetry": "E (⊥ c)", "relative_intensity": 4, "raman_active": true, "kinetic_energy": "C 43%, O 36%"}, {"frequency_cm-1": 776, "symmetry": "B1", "relative_intensity": null, "raman_active": true, "kinetic_energy": "O 73%, C 24%", "motion": "bends HCO₂ groups"}, {"frequency_cm-1": 776, "symmetry": "A1", "relative_intensity": null, "raman_active": true, "kinetic_energy": "O 70%, C 27%", "motion": "bends HCO₂ groups"}, {"frequency_cm-1": 780, "symmetry": "E (⊥ c)", "relative_intensity": 6, "raman_active": true, "kinetic_energy": "C 43%, O 39%"}, {"frequency_cm-1": 787, "symmetry": "B2", "relative_intensity": null, "raman_active": true, "kinetic_energy": "C 74%, N 17%"}, {"frequency_cm-1": 789, "symmetry": "A1", "relative_intensity": null, "raman_active": true, "kinetic_energy": "C 70%, N 16%"}, {"frequency_cm-1": 850, "symmetry": "A2 (∥ c)", "relative_intensity": 9, "raman_active": false, "kinetic_energy": "H 78%, C 20%", "motion": "bends C₁₀H₈N₂ groups"}, {"frequency_cm-1": 863, "symmetry": "B1", "relative_intensity": null, "raman_active": true, "kinetic_energy": "H 78%, C 19%", "motion": "bends C₁₀H₈N₂ groups"}, {"frequency_cm-1": 880, "symmetry": "E (⊥ c)", "relative_intensity": 1, "raman_active": true, "kinetic_energy": "H 60%, C 39%", "motion": "bends C₁₀H₈N₂ groups"}, {"frequency_cm-1": 912, "symmetry": "E (⊥ c)", "relative_intensity": 0, "raman_active": true, "kinetic_energy": "H 78%, C 22%", "motion": "bends C₁₀H₈N₂ groups"}, {"frequency_cm-1": 925, "symmetry": "B2", "relative_intensity": null, "raman_active": true, "kinetic_energy": "H 80%, C 20%", "motion": "bends C₁₀H₈N₂ groups"}, {"frequency_cm-1": 934, "symmetry": "A1", "relative_intensity": null, "raman_active": true, "kinetic_energy": "H 80%, C 20%", "motion": "bends C₁₀H₈N₂ groups"}, {"frequency_cm-1": 1001, "symmetry": "A2 (∥ c)", "relative_intensity": 0, "raman_active": false, "kinetic_energy": "H 77%, C 23%", "motion": "bends C₁₀H₈N₂ groups"}, {"frequency_cm-1": 1006, "symmetry": "B1", "relative_intensity": null, "raman_active": true, "kinetic_energy": "H 78%, C 22%", "motion": "bends C₁₀H₈N₂ groups"}, {"frequency_cm-1": 1013, "symmetry": "E (⊥ c)", "relative_intensity": 0, "raman_active": true, "kinetic_energy": "H 73%, C 27%", "motion": "bends C₁₀H₈N₂ groups"}, {"frequency_cm-1": 1014, "symmetry": "B2", "relative_intensity": null, "raman_active": true, "kinetic_energy": "H 65%, C 33%", "motion": "bends C₁₀H₈N₂ groups"}, {"frequency_cm-1": 1018, "symmetry": "A1", "relative_intensity": null, "raman_active": true, "kinetic_energy": "H 68%, C 32%", "motion": "bends C₁₀H₈N₂ groups"}, {"frequency_cm-1": 1020, "symmetry": "E (⊥ c)", "relative_intensity": 0, "raman_active": true, "kinetic_energy": "H 66%, C 31%", "motion": "bends C₁₀H₈N₂ groups"}, {"frequency_cm-1": 1028, "symmetry": "E (⊥ c)", "relative_intensity": 5, "raman_active": true, "kinetic_energy": "C 57%, N 32%"}, {"frequency_cm-1": 1032, "symmetry": "B2", "relative_intensity": null, "raman_active": true, "kinetic_energy": "C 53%, N 37%"}, {"frequency_cm-1": 1032, "symmetry": "A1", "relative_intensity": null, "raman_active": true, "kinetic_energy": "C 54%, N 38%"}, {"frequency_cm-1": 1061, "symmetry": "E (⊥ c)", "relative_intensity": 0, "raman_active": true, "kinetic_energy": "C 68%, H 26%"}, {"frequency_cm-1": 1064, "symmetry": "B2", "relative_intensity": null, "raman_active": true, "kinetic_energy": "H 56%, C 38%", "motion": "bends HCO₂ groups"}, {"frequency_cm-1": 1064, "symmetry": "A2 (∥ c)", "relative_intensity": 0, "raman_active": false, "kinetic_energy": "H 56%, C 38%", "motion": "bends HCO₂ groups"}, {"frequency_cm-1": 1065, "symmetry": "E (⊥ c)", "relative_intensity": 0, "raman_active": true, "kinetic_energy": "C 53%, H 41%", "motion": "bends HCO₂ groups"}, {"frequency_cm-1": 1107, "symmetry": "B2", "relative_intensity": null, "raman_active": true, "kinetic_energy": "C 52%, H 40%"}, {"frequency_cm-1": 1108, "symmetry": "A1", "relative_intensity": null, "raman_active": true, "kinetic_energy": "C 52%, H 41%"}, {"frequency_cm-1": 1111, "symmetry": "E (⊥ c)", "relative_intensity": 4, "raman_active": true, "kinetic_energy": "H 50%, C 41%"}, {"frequency_cm-1": 1134, "symmetry": "E (⊥ c)", "relative_intensity": 0, "raman_active": true, "kinetic_energy": "H 55%, C 37%"}, {"frequency_cm-1": 1136, "symmetry": "A2 (∥ c)", "relative_intensity": 0, "raman_active": false, "kinetic_energy": "H 63%, C 30%", "motion": "bends C₁₀H₈N₂ groups"}, {"frequency_cm-1": 1137, "symmetry": "B1", "relative_intensity": null, "raman_active": true, "kinetic_energy": "H 64%, C 29%", "motion": "bends C₁₀H₈N₂ groups"}, {"frequency_cm-1": 1245, "symmetry": "E (⊥ c)", "relative_intensity": 5, "raman_active": true, "kinetic_energy": "H 81%, C 19%", "motion": "bends C₁₀H₈N₂ groups"}, {"frequency_cm-1": 1269, "symmetry": "B2", "relative_intensity": null, "raman_active": true, "kinetic_energy": "H 76%, C 24%", "motion": "bends C₁₀H₈N₂ groups"}, {"frequency_cm-1": 1272, "symmetry": "A1", "relative_intensity": null, "raman_active": true, "kinetic_energy": "H 76%, C 24%", "motion": "bends C₁₀H₈N₂ groups"}, {"frequency_cm-1": 1299, "symmetry": "E (⊥ c)", "relative_intensity": 0, "raman_active": true, "kinetic_energy": "C 68%, N 17%, H 15%"}, {"frequency_cm-1": 1317, "symmetry": "A2 (∥ c)", "relative_intensity": 0, "raman_active": false, "kinetic_energy": "C 71%, N 28%", "motion": "stretches C–N antisymmetrically"}, {"frequency_cm-1": 1319, "symmetry": "B1", "relative_intensity": null, "raman_active": true, "kinetic_energy": "C 71%, N 28%", "motion": "stretches C–N antisymmetrically"}, {"frequency_cm-1": 1330, "symmetry": "A1", "relative_intensity": null, "raman_active": true, "kinetic_energy": "C 74%, H 26%", "motion": "stretches C–C"}, {"frequency_cm-1": 1330, "symmetry": "B2", "relative_intensity": null, "raman_active": true, "kinetic_energy": "C 74%, H 26%", "motion": "stretches C–C"}, {"frequency_cm-1": 1365, "symmetry": "E (⊥ c)", "relative_intensity": 0, "raman_active": true, "kinetic_energy": "H 65%, C 18%, N 16%", "motion": "bends C₁₀H₈N₂ groups"}, {"frequency_cm-1": 1375, "symmetry": "B1", "relative_intensity": null, "raman_active": true, "kinetic_energy": "O 54%, C 40%", "motion": "stretches C–O symmetrically"}, {"frequency_cm-1": 1379, "symmetry": "A1", "relative_intensity": null, "raman_active": true, "kinetic_energy": "O 56%, C 41%", "motion": "stretches C–O symmetrically"}, {"frequency_cm-1": 1379, "symmetry": "E (⊥ c)", "relative_intensity": 24, "raman_active": true, "kinetic_energy": "O 56%, C 41%", "motion": "stretches C–O symmetrically"}, {"frequency_cm-1": 1384, "symmetry": "A2 (∥ c)", "relative_intensity": 1, "raman_active": false, "kinetic_energy": "H 75%, C 21%", "motion": "bends C₁₀H₈N₂ groups"}, {"frequency_cm-1": 1385, "symmetry": "B1", "relative_intensity": null, "raman_active": true, "kinetic_energy": "H 72%, C 23%", "motion": "bends C₁₀H₈N₂ groups"}, {"frequency_cm-1": 1418, "symmetry": "E (⊥ c)", "relative_intensity": 9, "raman_active": true, "kinetic_energy": "H 84%", "motion": "bends HCO₂ groups"}, {"frequency_cm-1": 1421, "symmetry": "A2 (∥ c)", "relative_intensity": 10, "raman_active": false, "kinetic_energy": "H 86%", "motion": "bends HCO₂ groups"}, {"frequency_cm-1": 1426, "symmetry": "B2", "relative_intensity": null, "raman_active": true, "kinetic_energy": "H 90%", "motion": "bends HCO₂ groups"}, {"frequency_cm-1": 1446, "symmetry": "E (⊥ c)", "relative_intensity": 4, "raman_active": true, "kinetic_energy": "C 50%, H 46%"}, {"frequency_cm-1": 1471, "symmetry": "B1", "relative_intensity": null, "raman_active": true, "kinetic_energy": "C 46%, H 43%"}, {"frequency_cm-1": 1473, "symmetry": "A2 (∥ c)", "relative_intensity": 0, "raman_active": false, "kinetic_energy": "C 46%, H 43%"}, {"frequency_cm-1": 1519, "symmetry": "E (⊥ c)", "relative_intensity": 2, "raman_active": true, "kinetic_energy": "H 48%, C 47%"}, {"frequency_cm-1": 1547, "symmetry": "A1", "relative_intensity": null, "raman_active": true, "kinetic_energy": "C 54%, H 40%"}, {"frequency_cm-1": 1547, "symmetry": "B2", "relative_intensity": null, "raman_active": true, "kinetic_energy": "C 54%, H 40%"}, {"frequency_cm-1": 1564, "symmetry": "E (⊥ c)", "relative_intensity": 16, "raman_active": true, "kinetic_energy": "C 73%, N 17%"}, {"frequency_cm-1": 1591, "symmetry": "A2 (∥ c)", "relative_intensity": 26, "raman_active": false, "kinetic_energy": "C 79%"}, {"frequency_cm-1": 1594, "symmetry": "B1", "relative_intensity": null, "raman_active": true, "kinetic_energy": "C 81%", "motion": "stretches C–C"}, {"frequency_cm-1": 1604, "symmetry": "E (⊥ c)", "relative_intensity": 100, "raman_active": true, "kinetic_energy": "C 69%, O 21%", "motion": "stretches C–O antisymmetrically"}, {"frequency_cm-1": 1606, "symmetry": "A2 (∥ c)", "relative_intensity": 58, "raman_active": false, "kinetic_energy": "C 71%, O 18%", "motion": "stretches C–O antisymmetrically"}, {"frequency_cm-1": 1638, "symmetry": "E (⊥ c)", "relative_intensity": 32, "raman_active": true, "kinetic_energy": "C 83%", "motion": "stretches C–C antisymmetrically"}, {"frequency_cm-1": 1646, "symmetry": "A1", "relative_intensity": null, "raman_active": true, "kinetic_energy": "C 83%", "motion": "stretches C–C antisymmetrically"}, {"frequency_cm-1": 1646, "symmetry": "B2", "relative_intensity": null, "raman_active": true, "kinetic_energy": "C 82%", "motion": "stretches C–C antisymmetrically"}, {"frequency_cm-1": 1662, "symmetry": "B2", "relative_intensity": null, "raman_active": true, "kinetic_energy": "C 71%, O 25%", "motion": "stretches C–O antisymmetrically"}, {"frequency_cm-1": 2927, "symmetry": "B1", "relative_intensity": null, "raman_active": true, "kinetic_energy": "H 93%", "motion": "stretches C–H"}, {"frequency_cm-1": 2927, "symmetry": "A1", "relative_intensity": null, "raman_active": true, "kinetic_energy": "H 93%", "motion": "stretches C–H"}, {"frequency_cm-1": 2927, "symmetry": "E (⊥ c)", "relative_intensity": 24, "raman_active": true, "kinetic_energy": "H 93%", "motion": "stretches C–H"}, {"frequency_cm-1": 3134, "symmetry": "A2 (∥ c)", "relative_intensity": 2, "raman_active": false, "kinetic_energy": "H 91%", "motion": "stretches C–H"}, {"frequency_cm-1": 3134, "symmetry": "E (⊥ c)", "relative_intensity": 0, "raman_active": true, "kinetic_energy": "H 91%", "motion": "stretches C–H"}, {"frequency_cm-1": 3136, "symmetry": "B2", "relative_intensity": null, "raman_active": true, "kinetic_energy": "H 91%", "motion": "stretches C–H"}, {"frequency_cm-1": 3137, "symmetry": "B1", "relative_intensity": null, "raman_active": true, "kinetic_energy": "H 92%", "motion": "stretches C–H"}, {"frequency_cm-1": 3138, "symmetry": "E (⊥ c)", "relative_intensity": 18, "raman_active": true, "kinetic_energy": "H 92%", "motion": "stretches C–H"}, {"frequency_cm-1": 3139, "symmetry": "A1", "relative_intensity": null, "raman_active": true, "kinetic_energy": "H 91%", "motion": "stretches C–H"}, {"frequency_cm-1": 3176, "symmetry": "E (⊥ c)", "relative_intensity": 0, "raman_active": true, "kinetic_energy": "H 92%", "motion": "stretches C–H"}, {"frequency_cm-1": 3178, "symmetry": "A2 (∥ c)", "relative_intensity": 0, "raman_active": false, "kinetic_energy": "H 92%", "motion": "stretches C–H"}, {"frequency_cm-1": 3178, "symmetry": "B1", "relative_intensity": null, "raman_active": true, "kinetic_energy": "H 92%", "motion": "stretches C–H"}, {"frequency_cm-1": 3178, "symmetry": "E (⊥ c)", "relative_intensity": 0, "raman_active": true, "kinetic_energy": "H 91%", "motion": "stretches C–H"}, {"frequency_cm-1": 3180, "symmetry": "B2", "relative_intensity": null, "raman_active": true, "kinetic_energy": "H 91%", "motion": "stretches C–H"}, {"frequency_cm-1": 3180, "symmetry": "A1", "relative_intensity": null, "raman_active": true, "kinetic_energy": "H 91%", "motion": "stretches C–H"}]}, "ground_state": {"method": "r²SCAN+rVV10", "program": "dft", "energy_above_hull_meV_per_atom": 193, "magnetic_order": "none"}, "notes_on_the_results": {"notes": ["The Born charges, as means over directions and each element's atoms, are −0.74 for N, 0.11 for H, 2.60 for Cd, 0.32 for C and −1.52 for O. A line's dipole needn't follow from the mean Born charges, since their principal values run from −1.36 to −0.40 for N, from −0.34 to 0.29 for H, from −0.68 to 3.52 for C and from −2.78 to −0.67 for O.", "The polar mode at 36 cm⁻¹ is so soft that a small error in the forces would move it far.", "The lowest vibration at Γ, at 36 cm⁻¹, is too near zero to tell whether the crystal would distort.", "The stiffness against its softest strain is too small, or too uncertain, to tell whether the structure is mechanically stable."]}, "run_times": {"this_property": ["r²SCAN+rVV10 finite-difference Γ-point phonons with their ground state (58 atoms, 32 k-points): 16 min on 16 vCPUs (Intel Xeon).", "r²SCAN DFPT permittivity and Born charges with their ground state (58 atoms, 32 k-points, further k-points of its own for the field's response): 36 s on 16 vCPUs (Intel Xeon).", "Together these used 4.4 vCPU-hours."]}}